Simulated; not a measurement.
{"formula": "Cs3Re2OCl10", "space_group": "I4/mmm", "property": "refractive index and optical absorption", "method": {"name": "r²SCAN+rVV10 by independent particles, moved to HSE06's gap, without excitons, local fields, phonons or spin–orbit coupling", "program": "dft", "known_error": "We have no test on magnets, and in our tests on 54 other crystals with direct gaps over 1.2 eV, it missed the refractive index measured below the gap by 3% on average."}, "notes": ["Spin–orbit coupling, which is left out, may change the gap and this spectrum.", "The onsets share the error of HSE06's gap. In our one test on a magnet of a 4d or 5d metal HSE06's gap was about 2 eV wider than the measured one, and in 44 magnetic insulators of 3d metals it missed by 0.7 eV on average.", "The remaining notes are on the crystal's structure and ground state.", "Without a U, the gap in r²SCAN+rVV10 of a compound with moments on an open d shell can be several times too narrow.", "The magnetic orders were compared without spin–orbit coupling, which is strong on Re, and can change which is lowest.", "r²SCAN+rVV10 can choose the wrong magnetic order, or give one to a crystal that really has none."], "caution": "Some of these results are doubtful; see the notes after them.", "values": {"refractive_index_at_long_wavelengths": 1.98, "electronic_permittivity": 3.92, "refractive_index_at_589_nm": 2.12, "refractive_index_at_589_nm_by_polarisation": {"across c": 1.92, "along c": 2.48}, "birefringence_at_long_wavelengths": 0.33, "birefringence_at_589_nm": 0.573, "abbe_number": null, "onset_of_direct_absorption_at_1_per_μm_eV": 1.73, "onset_above_band_gap_eV": 0.43, "onset_of_direct_absorption_at_10_per_μm_eV": 1.78, "direct_absorption_at_589_nm_per_μm": 0.13, "efficiency_of_an_ideal_solar_cell_0.5_μm_thick_by_direct_absorption_percent": 8.8}, "structure": {"cell": {"a": 7.38, "c": 17.305}, "sites": [["Cs", "2a", 0, 0, 0], ["Cs", "4d", 0, 0.5, 0.25], ["Re", "4e", 0, 0, 0.3938], ["O", "2b", 0, 0, 0.5], ["Cl", "4e", 0, 0, 0.2555], ["Cl", "16m", 0.2257, 0.2257, 0.3891]], "relaxed_in": "r²SCAN+rVV10", "starting_structure": "a measured one from the Crystallography Open Database"}, "ground_state": {"method": "r²SCAN+rVV10", "program": "dft", "energy_above_hull_meV_per_atom": 45, "magnetic_order": "antiferromagnetic"}, "notes_on_the_results": {"notes": ["Every transition is moved up by 1.01 eV, which makes the least direct gap 1.31 eV, as in HSE06. That is also its band gap, to within 0.02 eV.", "The transition across r²SCAN+rVV10's least direct gap is forbidden or nearly so: its Kane energy 2|p|²/m is under 0.01 eV. No transition at that point up to 3.0 eV higher has a mean Kane energy of 1 eV.", "Direct absorption that is under 1 per μm, but can still matter in a thick piece, begins at the least direct gap of 1.31 eV.", "Some polarisation reaches 1 per μm at 1.73 eV, but from 1.87 to 2.50 eV none does, and only at 2.64 eV do they all. By axis, it is first reached at 1.74 eV across c and 1.73 eV along c. In between, the strongest absorption falls back to 0.00 per μm, at 2.42 eV.", "Up to 8 eV, the mean ε₂, smoothed, has 7 peaks, of which the lowest in energy and the most prominent are 0.69 at 1.8 eV, 3.4 at 2.7 eV, 4.0 at 3.1 eV and 2.6 at 4.8 eV.", "Light of 589 nm lies above the direct gap, so the index there is the real part of a complex one, which we haven't tested and which can change fast with the wavelength. The mean index rises by 0.7154 from 656 to 486 nm, for an Abbe number of 1.6, which doesn't count, since the crystal absorbs at or near those wavelengths.", "Sunlight (AM1.5G) offers 35.9 mA/cm² above the band gap of 1.30 eV, of which a film 500 nm thick on a mirror, with no reflection at its front, absorbs 9.9. With only the radiative loss of a perfect absorber with that gap, a film's efficiency would be 8.8%. That is as uncertain as the absorption near the edge.", "The shift exceeds the gap that it corrects, so the strength of the absorption near the edge is uncertain. Where that absorption is strong, the index is uncertain too, even at long wavelengths. In a magnet one shift for all transitions is crude, and those within an ion's own shell, which colour many such crystals, are missing. Its magnetic order, with its orbitals, has less symmetry than the given structure, and so adds to any difference between polarisations. Domains, or warmth, would average that part out. If p, d or f levels of Re form a band edge, spin–orbit coupling mixes them, which can brighten a weak or forbidden transition, though not one that parity forbids, and can shrink the spread between polarisations.", "The order of its spins splits polarisations that the given structure makes alike, so the spread of the onsets is unsure, and the birefringence may owe something to that order.", "A weaker band lies below the main absorption, and the onset at 1 per μm may be either's.", "The remaining notes are on the crystal's structure and ground state.", "A distortion to a lower symmetry shifts atoms by up to 0.03 Å, which is averaged out in the structure that is given.", "The ground state's band edges weren't searched for again with spin–orbit coupling, so its gap with that may be too wide."]}, "run_times": {"this_property": ["HSE06 single point with band energies (32 atoms, 8 k-points, bands at 3 k-points, spin-polarised): 74 s on 32 vCPUs (AMD EPYC).", "r²SCAN+rVV10 single point with independent-particle optics, 2 runs (32 atoms, 64 k-points, spin-polarised): 2.0 min (1 k-point for the optics, 61 empty bands) and 96 min (185 empty bands) on 16 vCPUs (AMD EPYC).", "Together these used 27 vCPU-hours."]}}